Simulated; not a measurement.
{"formula": "YCuSnTe3", "space_group": "Cmcm", "property": "effective masses", "method": {"name": "r²SCAN+rVV10 without spin–orbit coupling or phonons, as the bare bands' conductivity masses, averaged over each edge's carriers at 300 K", "program": "The DFT code and BoltzTraP2 26.3.1", "known_error": "In our tests against HSE06 with spin–orbit coupling, r²SCAN's mean masses were 8% off for the electrons of 12 semiconductors and 13% off for the holes of nine, which were mostly too light."}, "notes": ["A carrier's mass is the harmonic mean over directions.", "The distance to the next band is the least at one k-point, among the states within 0.1 eV of the edge.", "Spin–orbit coupling on its heavy atoms can change the masses markedly.", "Coordinates of k are in the reciprocal axes of the conventional cell.", "The remaining notes are on the crystal's structure and ground state.", "r²SCAN+rVV10 puts Cu's and Ag's filled d levels too high, so such a compound's gap is typically 0.6 to 1.1 eV too narrow, and can close.", "With spin–orbit coupling a gap in r²SCAN+rVV10 is usually too narrow, so it needn't be nearer the real one than the gap without."], "caution": "Some of these results are doubtful; see the notes after them.", "values": {"electron_mass_mₑ": 0.4, "electron_masses_by_direction_mₑ": {"along b": 0.34, "along a": 0.4, "along c": 0.49}, "electron_density_of_states_mass_mₑ": 1.1, "effective_density_of_conduction_states_at_300_K_per_cm3": 2.9e+19, "conduction_bottom_at": "zone-boundary point k = (0.5, 0.5, 0)", "distance_to_the_next_conduction_band_eV": 0.3, "hole_mass_mₑ": 0.61, "hole_masses_by_direction_mₑ": {"along a": 0.36, "along b": 0.71, "along c": 1.3}, "hole_density_of_states_mass_mₑ": 1.7, "effective_density_of_valence_states_at_300_K_per_cm3": 5.8e+19, "valence_top_at": "near k = (0.14, 0, 0)", "distance_to_the_next_valence_band_eV": 0.01}, "structure": {"cell": {"a": 4.231, "b": 14.328, "c": 11.134}, "sites": [["Y", "4a", 0, 0, 0], ["Cu", "4c", 0, 0.4721, 0.25], ["Sn", "4c", 0, 0.7654, 0.25], ["Te", "4c", 0, 0.0857, 0.25], ["Te", "8f", 0, 0.3547, 0.0683]], "relaxed_in": "r²SCAN+rVV10", "starting_structure": "a calculated one from the Open Quantum Materials Database"}, "ground_state": {"method": "r²SCAN+rVV10", "program": "dft", "energy_above_hull_meV_per_atom": 49, "magnetic_order": "none"}, "notes_on_the_results": {"notes": ["The valence band comes within 0.02 eV of its top at the zone-boundary point k = (0, 1, 0) too.", "HSE06 puts the valence top near k = (0.1, 0, 0.13), so the holes' masses may differ from these."]}, "run_times": {"this_property": ["r²SCAN+rVV10 single point with band energies, 6 runs (12 atoms, 80 k-points): from 10 s (bands at 42 k-points) to 23 s (bands at 320 k-points) on 16 vCPUs (AMD EPYC), summing to 2.0 min.", "r²SCAN+rVV10 single point with band energies (12 atoms, 80 k-points, bands at 1 k-point): 13 s on 4 vCPUs (AMD EPYC).", "BoltzTraP2, band interpolation and Boltzmann transport (12 atoms, 6 bands, 750 irreducible k-points): 19 s on 4 vCPUs (AMD EPYC).", "Together these used 34 vCPU-minutes."]}}